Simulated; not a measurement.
{"formula": "La2Y3Au2", "space_group": "C2/m", "property": "Mössbauer parameters", "of": {"nucleus": "197Au"}, "method": {"name": "r²SCAN", "program": "dft", "known_error": "Those of linear gold(I) were 11 to 38% too small, and those of square-planar gold(III) up to 1.9 mm/s off, most of all where the measured one is near zero. These runs use the DFT code's usual PAW data, as the ground state did."}, "notes": ["The hyperfine field rests on the calculated magnetic order, leaves out its orbital and dipolar parts, which can be as large, and isn't given as a value. It has hardly been tested at this nucleus, and may be several times off.", "Spin–orbit coupling is left out, which can move the gradients at and beside Au. In our tests it moved some heavy elements' by next to nothing, and Bi's in Bi₂Se₃ by over half.", "The gradients are those of the magnetic state, whose order, uneven filling of the orbitals or slight distortion can give a site a gradient or an asymmetry that the structure's symmetry forbids.", "The line was fitted to shifts from −1.47 to +2.45 mm/s, so one outside that range may be further off.", "The remaining notes are on the crystal's structure and ground state.", "r²SCAN can give a metal moments that are too large, or that the real one lacks, and can choose the wrong order."], "values": {"sites": {"Au": {"isomer_shift_mm_per_s": null, "quadrupole_splitting_mm_per_s": 2.71, "Vzz_1e21_V_per_m2": 24.4, "asymmetry": 0.53, "Vzz_axis": "along b", "contact_hyperfine_field_T": null}}}, "structure": {"cell": {"a": 12.916, "b": 3.823, "c": 9.479, "beta": 116.95}, "sites": [["La", "4i", 0.3415, 0, 0.1878], ["Y", "2a", 0, 0, 0], ["Y", "4i", 0.1151, 0, 0.4435], ["Au", "4i", 0.3397, 0, 0.7623]], "relaxed_in": "r²SCAN", "starting_structure": "a calculated one from the Alexandria database"}, "ground_state": {"method": "r²SCAN", "program": "dft", "energy_above_hull_meV_per_atom": null, "magnetic_order": "antiferromagnetic"}, "notes_on_the_results": {"notes": ["The parameters are for atoms at rest. Velocities are for the γ ray of 77.3 keV. The splitting has the sign of eQVzz, for the ground level's tabulated quadrupole moment Q of +547 mb (Stone, IAEA, INDC(NDS)-0833, 2021).", "At Au the isomer shift comes out as +7.21 mm/s.", "At Au the calculation gives a contact hyperfine field of size 0.2 T.", "By Löwdin's projections in the DFT code, Au's d orbitals hold 9.54 electrons, and dxy + dx²−y² − (dxz + dyz)/2 − dz² is −0.01, with z along the axis of Vzz. These counts move charge from anions to cations, so they compare only between sites with like neighbours, and to about 0.03 electron. A positive imbalance makes Vzz more positive, but uneven p orbitals, which aren't counted, often outweigh it.", "The isomer shift is against a source in Pt, from the density at the nucleus by a straight line that is fitted to the measured shifts of 12 sites. It misses those by nearly a fifth of their range, so the shift isn't given as a value.", "The remaining notes are on the crystal's structure and ground state.", "We don't give the energy above the hull, which is in doubt."]}, "run_times": {"this_property": ["r²SCAN single point with electric field gradients (14 atoms, 432 k-points, spin-polarised): 2.5 min on 16 vCPUs (AMD EPYC).", "r²SCAN single point with electric field gradients on a coarser k-mesh as a check (14 atoms, 240 k-points, spin-polarised): 2.2 min on 16 vCPUs (Intel Xeon).", "r²SCAN single point, 2 runs (14 atoms, 270 k-points, spin-polarised): 2.1 to 4.2 min each on 16 vCPUs (AMD EPYC).", "Together these used 2.9 vCPU-hours."]}}